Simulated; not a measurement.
{"property": "migration barrier of a dopant or an impurity", "host": "Au", "host_structure": "fcc", "guest": "Ga", "defect": "Ga on a site of Au, paired with a vacancy of Au", "definition": "The highest point of the lowest path that was found on which the guest can travel without end in at least one direction, counted from the defect's lowest form (a form is a relaxed local minimum). As for diffusion in equilibrium, the path needn't pass through that form, though a guest that starts there has to get out of it first. Only paths on which the vacancy stays within 4.2 Å of the guest's site count, so the path has any way that the vacancy needs round the guest as well as their exchange. It leaves out the energy to form the vacancy.", "method": "Plane-wave PAW DFT in our DFT code, on the host's r²SCAN lattice, with the supercell fixed and all atoms free. Forms were relaxed from many starts and joined by climbing-image elastic bands, in r²SCAN at 420 eV, in 108 sites with 2×2×2 k-points. In all it took 10 relaxations and 14 bands in r²SCAN. r²SCAN's barrier is from single points on the deciding structures, at 520 eV with 4×4×4 k-points. It has no spin polarisation. There is no zero-point, thermal, spin–orbit or added dispersion term.", "known_errors": "r²SCAN missed 10 measured activation energies of solutes in Cu and Al by 0.23 eV on average (at worst 0.56 too low). No other host was checked. The search can miss a lower form or path. A second one, with other random starts and twice the effort, moved 3 of 97 barriers by over 0.1 eV. VASP, on the same structures, came within 0.02 eV of 18 r²SCAN barriers of closed-shell defects in hosts with a gap, on average, and 0.11 at worst.", "migration_barrier_eV": {"r2SCAN": 0.31}, "r2SCAN_barrier_is_for_travel": "in all three dimensions", "diffusion_by_thermal_vacancies": {"about": "The activation energy is the formation energy, less the binding (positive if they attract), plus the migration barrier, all in r²SCAN.", "r2SCAN_vacancy_formation_eV": 0.46, "r2SCAN_binding_of_the_lowest_pair_eV": 0.16, "r2SCAN_activation_energy_eV": 0.61}, "directions": {"about": "These are r²SCAN's as relaxed, and those by extent count from form A. Directions and planes are in the conventional cell, and stand for their equivalents, which together may span more dimensions than one path does. All but the lowest had a lighter search, and so are upper bounds.", "r2SCAN_barriers_by_extent_of_travel_eV": {"in all three dimensions": 0.25}}, "path": {"about": "Structures and energies here are r²SCAN's as relaxed, before the final single points, and energies count from form A. A letter stands for all of a form's copies by symmetry, and a hop may be taken either way. Up to five of the lowest forms are listed, with those on the path. Other atoms than those named may lie well off their sites.", "forms": {"A": {"r2SCAN_energy_eV": 0.0, "is": "Ga on a site of Au, with a site of Au empty 2.9 Å from its own. Nearest to the guest are 11 Au at 2.73 to 2.99 Å."}, "B": {"r2SCAN_energy_eV": 0.05, "is": "Ga on a site of Au, with a site of Au empty 4.1 Å from its own. Nearest to the guest are 12 Au at 2.85 to 2.91 Å."}}, "hops": [{"hop": 1, "between": ["A", "A"], "largest_moves": "Au by 2.7 Å and Ga by 2.7 Å", "r2SCAN_energies_along_it_eV": [0.0, 0.06, 0.21, 0.25, 0.16, 0.06, 0.02, 0.05, 0.05, 0.03, 0.0], "is_the_highest": true}], "a_sequence_of_hops_that_repeats": [1], "at_the_highest_saddle": "Nearest to the guest are 8 Au at 2.50 to 2.84 Å and 3 Au at 3.05 to 3.10 Å."}, "r2SCAN_as_relaxed_by_sites_in_the_supercell_eV": {"108": 0.25}, "structures": {"about": "The cells are the host's r²SCAN ones. The atoms are those within 4.5 Å of the guest, in Å from it, as r²SCAN relaxed them. The saddle needn't lie beside the lowest form.", "space_group": "Fm-3m (225)", "conventional_cell_ang": [[4.125, 0.0, 0.0], [0.0, 4.125, 0.0], [0.0, 0.0, 4.125]], "supercell_ang": [[0.0, 0.0, 12.374], [12.374, 0.0, 0.0], [0.0, 12.374, 0.0]], "lowest_form": ["Ga 0.00 0.00 0.00", "Au 1.92 -0.06 -1.94", "Au 1.92 -0.06 1.94", "Au -0.06 1.92 1.94", "Au -0.06 1.92 -1.95", "Au -2.17 1.93 0.00", "Au 1.94 -2.18 0.00", "Au -2.13 -0.10 -2.04", "Au -0.09 -2.14 2.04", "Au -2.14 -0.10 2.04", "Au -0.09 -2.15 -2.04", "Au -2.11 -2.12 0.00", "Au -0.08 4.00 0.00", "Au 4.01 -0.08 0.00", "Au -0.10 -0.10 -4.11", "Au -0.10 -0.10 4.11", "Au -4.24 -0.11 0.00", "Au -0.10 -4.25 0.00"], "highest_saddle": ["Ga 0.00 0.00 0.00", "Au 0.91 2.15 -0.91", "Au 0.07 -1.77 2.02", "Au -2.02 -1.77 -0.07", "Au 0.06 -1.78 -2.12", "Au 2.12 -1.78 -0.06", "Au -1.95 0.33 1.95", "Au 2.08 0.33 1.91", "Au -1.91 0.33 -2.08", "Au -1.92 2.37 -0.11", "Au 0.11 2.37 1.92", "Au 2.19 0.18 -2.19", "Au 0.05 -3.86 -0.05", "Au -4.06 0.31 -0.07", "Au 0.07 0.31 4.06", "Au 4.15 0.30 -0.07", "Au 0.07 0.30 -4.15"]}, "warnings_in_any_run_including_those_set_aside": {"cutoff_below_recommended": "The cutoff of 420 eV is below the recommended 500 eV.", "neb_end_point": "The last end point is at least 0.052 eV higher than another geometry on the same side of the energy maximum, so the barrier from this end point is underestimated."}, "run_times": ["a stretch of the search, which is many r²SCAN relaxations and elastic bands, in our DFT code, 2 runs (107 atoms): 5,881 to 6,220 s each on 32 vCPUs (AMD EPYC).", "r²SCAN single point, at the higher cutoff and on the finer mesh, in our DFT code, 3 runs (107 atoms): 447 to 661 s each on 16 vCPUs (AMD EPYC, Intel Xeon).", "r²SCAN relaxation and single point of a cell without the pair, in our DFT code, 3 runs (107 to 108 atoms): 552 to 667 s each on 16 vCPUs (AMD EPYC)."]}